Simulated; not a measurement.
{"formula": "Y6CTe3Se2", "space_group": "C2/m", "property": "optical response and colour of a metal", "method": {"name": "r²SCAN+rVV10", "program": "dft", "known_error": "In our tests on 21 metals, its reflectance near 633 nm missed the measured one by 4 percentage points in the median, but by 19 to 28 in copper, TiN and AuAl₂, and in an earlier test by 38 in VN."}, "notes": ["The spectrum is that of independent particles, without local fields or spin–orbit coupling. The free electrons' damping isn't calculated, but taken as 0.1 eV. The transitions between bands are smeared by 0.1 eV, and their lifetimes, which would smooth peaks and dips, are left out.", "A reflectance is a flat surface's at normal incidence, and the colour is that of its mirror reflection in daylight. They and ε are means over polarisations. The film is free-standing and has that mean ε, and the sunlight is AM1.5G. The sphere is far smaller than the wavelength, and a value for a range is a mean over photon energy. The dip is the lowest clear local minimum from 390 to 750 nm, and its place is only rough.", "The lowest plasmon is taken as the first energy at which ε₁ rises through zero with an ε₂ under 2, or under 5 if that zero is sharp. The strongest peak of energy loss can lie far higher. Over 8 eV ε₁ often grazes zero, so the plasmon can be many eV wide, and another zero could have counted. Its energy hasn't been tested against measurement."], "structure": {"cell": {"a": 7.096, "b": 12.258, "c": 7.288, "beta": 108.82}, "sites": [["Y", "4i", 0.2257, 0, 0.7892], ["Y", "8j", 0.2159, 0.1491, 0.2022], ["C", "2a", 0, 0, 0], ["Te", "2d", 0, 0.5, 0.5], ["Te", "4h", 0, 0.1764, 0.5], ["Se", "4g", 0, 0.3352, 0]], "relaxed_in": "r²SCAN+rVV10", "starting_structure": "a calculated one from the Alexandria database"}, "values": {"unscreened_plasma_energy_of_free_electrons_eV": 3.21, "least_unscreened_plasma_energy_over_polarisations_eV": 2.42, "polarisation_of_plasmon_and_onset": "in the direction in which the crystal conducts best", "lowest_plasmon_eV": 16.17, "interband_onset_eV": null, "reflectance_percent": {"450 nm": 26, "550 nm": 24, "633 nm": 24, "650 nm": 25}, "permittivity_at_633_nm": {"ε1": 2.9, "ε2": 5.6}, "dip_in_reflectance": {"wavelength_nm": 580, "reflectance_percent": 22}, "interband_ε2": {"0.5 eV": 23, "0.75 eV": 8.0, "1 eV": 10, "1.25 eV": 8.3, "1.5 eV": 6.7, "2 eV": 5.2, "3 eV": 4.8, "5 eV": 9.5}, "colour_CIELAB": {"L*": 56, "a*": -1, "b*": -4, "C*": 4}, "sunlight_absorbed_by_an_opaque_piece_percent": 62, "daylight_through_a_10_nm_film_percent": 59, "width_of_hyperbolic_range_eV": 0.1, "absorption_of_a_small_sphere_in_water_um2_per_um3": {"400 to 700 nm": 14, "700 to 1350 nm": 13}, "mean_interband_ε2_from_800_to_2500_nm": 10}, "ground_state": {"method": "r²SCAN+rVV10", "program": "dft", "energy_above_hull_meV_per_atom": 3, "magnetic_order": "none"}, "notes_on_the_results": {"notes": ["The free electrons' plasma energy is 3.21 eV (3.5 along b, 3.5 along a and 2.4 perpendicular to the ab plane). The plasmon is given for light polarised in the direction in which the crystal conducts best. That polarisation's ε₁ first rises through zero at 1.64 eV, but with an ε₂ of 4.9 that is too damped to count as a plasmon. With such a loss a zero counts only if its width is under a fifth of its energy, and this one's width is 1.18 eV. The lowest zero that is sharp, or has little loss, is the plasmon at 16.17 eV.", "Up to 8 eV, the mean ε₂ of the transitions between bands has local peaks of 11 at 1.1 eV, 6.2 at 2.6 eV and 9.5 at 5.0 eV. For light polarised in the direction in which the crystal conducts best, the ε₂ of the transitions between bands is already over 1 at 0.3 eV, the lowest energy that is looked at, so no onset is given. A clear window, in which it stays under 1 just above the plasmon, is looked for only where the plasmon lies under 5 eV.", "At 633 nm, by axis, ε is 2.1 + 3.6i along b, 2.3 + 3.7i at 14° from a and 4.3 + 9.5i at 32° from c. Depending on the polarisation, the reflectance runs from 16 to 37%, a contrast of 21 points.", "Between 0.5 and 5 eV, a small sphere of it in water absorbs with its most prominent peak at 1.59 eV, where its cross-section for each volume is 21 μm² per μm³ and ε is −2.0 + 4.5i for the polarisation that absorbs most. By 5 eV that cross-section has risen further, to 35. The sphere's plasmon needs ε₁ near −3.5 and a small ε₂.", "From 0.78 eV to 0.88 eV the crystal is hyperbolic: ε₁ is negative for one polarisation and positive for another, and in both larger in size than ε₂. The loss matters least at 0.83 eV, where ε is −15 + 10i along b and 5.9 + 4.3i perpendicular to the ab plane. Its lower end is set by the positive ε₁, and just beyond it ε is 4.0 + 4.3i perpendicular to the ab plane. Its upper end is set by the negative ε₁, and just beyond it ε is −9.4 + 10i along b."]}, "run_times": {"this_property": ["r²SCAN+rVV10 single point with independent-particle optics (12 atoms, 6×6×6 k-mesh, 189 bands, k·p interpolation between the k-points): 90 s on 16 vCPUs (AMD EPYC)."]}}